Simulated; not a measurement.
{"material": "amorphous SiO₂/largely crystalline HfO₂ with an oxide layer of 50% Al and 50% Ge", "family": "dipole layers between amorphous silica and largely crystalline hafnia", "design": {"dopant": "Ge", "codopant": "Al", "share": 50}, "added_cations_1e14_per_cm2": {"Al": 3.63, "Ge": 3.63}, "method": "Learned potentials made this structure. NEP89 quenched the two films, and PET-MAD relaxed them, and then, with every mass set to 25 u, melted the middle of the stack at 5000 K, held it at 3200 K for 4.5 ps, cooled it to 1400 K in 9 ps and then to 100 K, and relaxed it. r²SCAN at 500 eV (PAW, Γ point, dipole correction) then relaxed it for up to 12 steps, towards 0.12 eV/Å. Atoms tagged 0 stayed where the potentials put them, and those tagged 2 moved as one body. The undoped stacks' and crystalline oxides' values were calculated beforehand in the DFT code, with the same PAW files. A threshold shift is the vacuum step of a blank, which is the same stack with a layer of HfO₂, less this stack's.", "check_against_measurements": "This method missed its check: for six elements, differences between mean shifts were 0.32 V off, where 0.25 was allowed and predicting no change gives 0.44. That supports a large change's direction, and not its size. The other quantities are unchecked. Measured with Al alone, in other stacks: +40 mV for each 10¹⁴/cm² (Suarez-Segovia et al., IEEE Electron Device Letters), and +0.12 V for 0.56 nm of its oxide (Zheng et al., IEEE Transactions on Electron Devices, 2022). No measured shift was compared for Ge.", "limits": "There is no silicon channel, gate metal or fixed charge, and the layer was put at the interface by hand. The potentials have no explicit long-range electrostatics. PET-MAD's energies favour large dipoles more than r²SCAN's do, so it probably exaggerates differences between layers. The slab's free faces can set its gap. The melt's height is fixed by an assumed volume for each oxide, which the added thickness mostly repeats.", "note": "This is one small glass. Its step scatters from glass to glass by 0.6 to 1.2 V, depending on the layer, so only the mean of many is a prediction. A state's shares are as the DFT code divides it among the atoms, and another division would give other shares.", "zero_of_the_shifts": "The blank only adds HfO₂ to HfO₂, which should shift nothing, yet its vacuum step lies 0.26 ± 0.05 V from that of the stack with no layer, for an unknown cause. So the zero of these shifts is unsure by about that much, and those from the blank were mostly more negative than the measured ones.", "threshold_shift_of_all_cells_V": {"mean": 0.237, "standard_error": 0.084, "cells": 124, "mean_from_the_stack_with_no_layer": 0.502}, "r2SCAN": {"vacuum_step_hafnia_less_silica_eV": -0.963, "slab_gap_eV": 3.742, "highest_filled_state_shares": {"Si": 0.0, "O": 0.95, "Hf": 0.05, "Al": 0.0, "Ge": 0.0}, "lowest_empty_state_shares": {"Si": 0.02, "O": 0.54, "Hf": 0.25, "Al": 0.03, "Ge": 0.16}, "threshold_shift_V": -0.954, "largest_force_left_eV_per_angstrom": 0.299, "dopants": {"Al": {"effective_coordination_number": 4.04, "oxygen_bond_angstrom": 1.785, "share_of_its_oxygens_on_Si": 0.29, "share_of_its_oxygens_on_Hf": 0.71}, "Ge": {"effective_coordination_number": 4.2, "oxygen_bond_angstrom": 1.769, "share_of_its_oxygens_on_Si": 0.35, "share_of_its_oxygens_on_Hf": 0.71}}, "Si_O_Si_bridges": 41, "oxygens_on_one_Si": 14, "O_O_bonds": 0}, "structure_from_the_learned_potentials": {"cell_angstrom": [10.5, 10.5, 29.0], "elements": "Si Si O O Si O Si O O O O O Si O O O Si O O O O Si O O Si O O O O O Si O O O O O O Si O O Si O O O Si O O O O O O Si O Si O O O Si O Si Si O Si Si Si Si Si O Si O Si O O O O Hf O Hf O O Hf O O Hf Hf Hf O Hf Hf O Hf O O O O O O O O Hf Hf O O O Hf Hf O Hf O O O O O Hf O O Hf Hf O O O Hf O O O O O Hf O O O Hf Hf O O O O Hf Hf Hf O O O O O Al O O Ge O O Ge O O O O Al Al O O O O O Ge Al Ge", "tags": "1110110010101001010011110011100110001110111001110010000001111010000001102221222211111211211112222121222122122211211222111121112111222122112121211111111111111111111111", "positions_angstrom": [[8.717, 8.847, 11.282], [8.037, 5.265, 10.653], [7.231, 9.48, 11.031], [8.092, 8.083, 7.917], [0.272, 3.022, 9.168], [4.288, 6.794, 11.451], [3.524, 4.917, 7.942], [3.116, 3.634, 6.998], [1.298, 10.383, 9.879], [4.098, 6.416, 5.451], [4.422, 3.339, 11.76], [0.769, 2.7, 6.021], [0.379, 0.644, 10.986], [2.774, 8.664, 6.42], [2.64, 6.227, 7.583], [7.602, 1.326, 9.864], [5.498, 5.743, 6.083], [0.61, 4.585, 9.514], [1.29, 6.825, 5.495], [4.812, 10.078, 6.015], [3.431, 9.088, 10.729], [1.876, 5.272, 10.303], [9.182, 7.702, 10.228], [3.265, 1.216, 10.65], [6.309, 0.128, 6.209], [5.06, 5.32, 7.589], [2.505, 8.174, 12.942], [1.905, 6.895, 10.521], [3.201, 4.714, 9.531], [6.863, 2.955, 7.652], [2.055, 2.389, 6.978], [5.226, 2.269, 9.394], [1.017, 0.92, 12.428], [10.346, 6.828, 7.836], [1.585, 2.335, 8.536], [8.13, 5.674, 8.93], [10.36, 2.101, 10.423], [7.156, 0.586, 11.236], [8.065, 1.167, 12.466], [6.619, 6.899, 6.027], [0.159, 5.017, 12.58], [7.741, 3.732, 11.077], [6.488, 4.777, 16.138], [3.594, 10.123, 8.45], [2.75, 7.057, 6.19], [6.8, 6.054, 11.41], [4.862, 5.393, 13.516], [5.646, 0.992, 11.64], [6.418, 1.572, 5.45], [9.166, 7.465, 5.595], [10.273, 3.441, 13.041], [3.431, 10.082, 6.843], [10.021, 4.987, 6.084], [7.791, 7.989, 6.309], [2.642, 0.963, 6.48], [6.151, 4.342, 5.475], [6.517, 0.387, 7.794], [2.973, 7.741, 11.445], [8.698, 8.354, 12.811], [2.905, 10.339, 9.886], [4.635, 2.01, 10.875], [9.66, 3.036, 8.005], [5.542, 6.433, 12.368], [9.029, 7.041, 8.756], [10.364, 6.546, 6.225], [6.956, 3.012, 6.019], [6.589, 1.735, 8.679], [8.534, 3.008, 5.622], [9.867, 3.431, 6.43], [2.796, 2.819, 13.854], [5.712, 10.488, 15.598], [7.341, 9.453, 5.756], [5.98, 7.263, 23.544], [8.372, 9.012, 21.537], [3.172, 0.262, 23.492], [2.762, 8.697, 14.807], [5.651, 2.013, 21.733], [9.789, 0.259, 22.022], [5.979, 0.263, 23.545], [3.123, 9.014, 21.535], [3.12, 2.068, 19.21], [9.017, 5.003, 17.505], [7.25, 7.198, 18.434], [8.912, 2.026, 19.233], [4.651, 5.846, 15.77], [7.124, 9.012, 23.122], [4.34, 5.977, 17.7], [2.33, 9.251, 19.484], [4.538, 7.263, 22.018], [4.553, 0.574, 19.694], [5.289, 7.949, 18.2], [0.793, 2.007, 15.237], [5.785, 7.41, 16.224], [5.651, 5.512, 21.732], [3.122, 2.014, 21.535], [0.73, 0.259, 23.548], [3.122, 5.516, 21.535], [5.958, 7.646, 13.35], [8.42, 3.763, 23.496], [3.348, 5.392, 19.354], [1.876, 5.51, 23.123], [5.98, 3.764, 23.546], [0.4, 9.011, 21.735], [1.598, 4.758, 11.831], [7.125, 5.512, 23.123], [1.875, 2.01, 23.122], [4.274, 3.682, 19.928], [7.124, 2.011, 23.123], [0.73, 3.76, 23.55], [3.171, 3.762, 23.491], [4.371, 7.199, 19.897], [1.557, 6.11, 19.117], [8.372, 2.014, 21.538], [8.158, 3.011, 12.899], [3.479, 8.86, 17.979], [3.172, 7.263, 23.494], [9.788, 7.26, 22.023], [4.539, 3.763, 22.018], [9.715, 2.222, 17.51], [4.185, 3.86, 15.446], [5.726, 9.997, 17.184], [10.204, 5.521, 19.02], [0.4, 5.51, 21.736], [6.242, 3.224, 13.73], [9.832, 3.747, 19.894], [8.474, 3.121, 15.047], [0.399, 2.011, 21.738], [2.505, 2.911, 16.208], [0.377, 5.945, 13.848], [9.353, 0.186, 19.822], [0.732, 7.26, 23.547], [1.877, 9.009, 23.122], [9.788, 3.76, 22.023], [2.729, 6.722, 15.4], [8.421, 7.263, 23.497], [8.421, 0.261, 23.495], [1.843, 0.606, 19.597], [7.737, 6.286, 16.735], [4.539, 0.264, 22.02], [8.575, 8.837, 19.278], [5.65, 9.013, 21.732], [0.635, 8.852, 18.598], [8.372, 5.514, 21.538], [7.007, 1.798, 18.648], [9.418, 5.482, 11.61], [0.987, 5.976, 15.48], [3.308, 1.512, 17.278], [0.851, 4.327, 16.054], [4.416, 3.591, 13.516], [1.1, 9.273, 15.652], [9.547, 7.183, 19.891], [7.454, 8.288, 14.051], [2.461, 3.734, 18.136], [6.618, 9.41, 19.351], [8.25, 7.142, 15.058], [5.997, 1.562, 15.756], [1.14, 2.232, 13.518], [10.008, 3.056, 16.026], [8.94, 9.035, 17.276], [6.945, 9.806, 14.751], [4.28, 9.948, 15.001], [0.114, 6.895, 16.693], [9.678, 10.101, 11.103], [5.99, 0.419, 18.704], [6.709, 3.118, 15.483], [0.106, 8.633, 16.945]]}, "structure_after_r2SCAN": {"cell_angstrom": [10.5, 10.5, 29.0], "elements": "Si Si O O Si O Si O O O O O Si O O O Si O O O O Si O O Si O O O O O Si O O O O O O Si O O Si O O O Si O O O O O O Si O Si O O O Si O Si Si O Si Si Si Si Si O Si O Si O O O O Hf O Hf O O Hf O O Hf Hf Hf O Hf Hf O Hf O O O O O O O O Hf Hf O O O Hf Hf O Hf O O O O O Hf O O Hf Hf O O O Hf O O O O O Hf O O O Hf Hf O O O O Hf Hf Hf O O O O O Al O O Ge O O Ge O O O O Al Al O O O O O Ge Al Ge", "tags": "1110110010101001010011110011100110001110111001110010000001111010000001102221222211111211211112222121222122122211211222111121112111222122112121211111111111111111111111", "positions_angstrom": [[8.734, 8.802, 11.225], [8.07, 5.173, 10.595], [7.214, 9.346, 10.963], [8.092, 8.083, 7.917], [0.279, 3.031, 9.153], [4.348, 6.732, 11.3], [3.524, 4.917, 7.942], [3.116, 3.634, 6.998], [1.241, 10.349, 9.724], [4.098, 6.416, 5.451], [4.457, 3.244, 11.655], [0.769, 2.7, 6.021], [0.339, 0.589, 10.855], [2.774, 8.664, 6.42], [2.64, 6.227, 7.583], [7.576, 1.267, 9.855], [5.498, 5.743, 6.083], [0.628, 4.596, 9.472], [1.29, 6.825, 5.495], [4.812, 10.078, 6.015], [3.269, 9.049, 10.806], [1.9, 5.226, 10.307], [9.25, 7.65, 10.221], [3.198, 1.161, 10.602], [6.309, 0.128, 6.209], [5.06, 5.32, 7.589], [2.786, 7.91, 13.128], [1.892, 6.814, 10.664], [3.222, 4.699, 9.522], [6.863, 2.955, 7.652], [2.055, 2.389, 6.978], [5.188, 2.213, 9.334], [0.992, 0.767, 12.298], [10.346, 6.828, 7.836], [1.585, 2.335, 8.536], [8.13, 5.674, 8.93], [10.346, 2.088, 10.382], [7.108, 0.448, 11.174], [8.006, 1.008, 12.418], [6.619, 6.899, 6.027], [0.184, 4.846, 12.486], [7.784, 3.631, 10.981], [6.643, 4.546, 15.957], [3.594, 10.123, 8.45], [2.75, 7.057, 6.19], [6.847, 5.95, 11.348], [4.932, 5.248, 13.378], [5.582, 0.833, 11.534], [6.418, 1.572, 5.45], [9.166, 7.465, 5.595], [10.296, 3.282, 12.921], [3.431, 10.082, 6.843], [10.021, 4.987, 6.084], [7.791, 7.989, 6.309], [2.642, 0.963, 6.48], [6.151, 4.342, 5.475], [6.517, 0.387, 7.794], [3.021, 7.65, 11.551], [8.794, 8.338, 12.754], [2.841, 10.265, 9.866], [4.597, 1.896, 10.796], [9.66, 3.036, 8.005], [5.565, 6.342, 12.251], [9.029, 7.041, 8.756], [10.364, 6.546, 6.225], [6.956, 3.012, 6.019], [6.589, 1.735, 8.679], [8.534, 3.008, 5.622], [9.867, 3.431, 6.43], [2.825, 2.666, 13.71], [5.836, 10.288, 15.445], [7.341, 9.453, 5.756], [6.122, 6.766, 23.21], [8.515, 8.515, 21.202], [3.315, -0.235, 23.157], [3.066, 8.419, 15.081], [5.794, 1.516, 21.399], [9.932, -0.238, 21.688], [6.122, -0.234, 23.21], [3.265, 8.517, 21.2], [3.162, 1.52, 18.985], [9.233, 4.441, 17.13], [7.337, 6.769, 18.119], [9.118, 1.586, 18.978], [4.776, 5.551, 15.603], [7.266, 8.515, 22.787], [4.646, 5.529, 17.555], [2.474, 8.407, 19.097], [4.68, 6.766, 21.683], [4.746, 0.161, 19.402], [5.476, 7.622, 17.917], [0.832, 1.879, 15.065], [5.73, 7.238, 15.919], [5.794, 5.015, 21.398], [3.264, 1.517, 21.201], [0.873, -0.238, 23.213], [3.264, 5.019, 21.201], [5.982, 7.593, 13.169], [8.563, 3.267, 23.162], [3.5, 4.908, 19.063], [2.018, 5.013, 22.788], [6.122, 3.267, 23.212], [0.543, 8.514, 21.4], [1.632, 4.556, 11.766], [7.267, 5.015, 22.788], [2.018, 1.513, 22.788], [4.408, 3.17, 19.593], [7.267, 1.515, 22.788], [0.872, 3.264, 23.216], [3.313, 3.266, 23.156], [4.347, 6.978, 19.546], [1.83, 6.014, 18.857], [8.514, 1.517, 21.204], [8.2, 2.851, 12.775], [3.476, 8.314, 17.334], [3.314, 6.766, 23.159], [9.93, 6.763, 21.688], [4.681, 3.267, 21.684], [9.9, 1.798, 17.265], [4.292, 3.56, 15.304], [5.806, 9.703, 17.001], [10.576, 5.035, 18.59], [0.542, 5.014, 21.401], [6.286, 3.031, 13.606], [10.045, 3.339, 19.564], [8.544, 2.908, 14.89], [0.542, 1.514, 21.403], [2.532, 2.644, 15.996], [0.421, 5.741, 13.764], [9.523, -0.277, 19.526], [0.874, 6.763, 23.213], [2.019, 8.512, 22.787], [9.93, 3.263, 21.689], [2.834, 6.321, 15.386], [8.564, 6.766, 23.163], [8.564, -0.236, 23.161], [2.173, -0.18, 19.322], [8.035, 5.908, 16.486], [4.682, -0.233, 21.685], [8.787, 8.36, 19.012], [5.793, 8.516, 21.397], [0.617, 8.448, 18.33], [8.514, 5.018, 21.203], [7.216, 1.457, 18.431], [9.456, 5.374, 11.541], [1.131, 5.724, 15.328], [3.305, 1.209, 17.026], [0.995, 4.127, 16.028], [4.481, 3.423, 13.399], [1.23, 8.95, 15.492], [9.696, 6.583, 19.482], [7.496, 8.092, 13.908], [2.349, 3.379, 18.108], [6.844, 9.025, 19.061], [8.183, 6.729, 14.719], [6.13, 1.341, 15.679], [1.167, 2.087, 13.357], [10.025, 2.928, 15.958], [8.933, 8.631, 16.957], [7.094, 9.606, 14.66], [4.407, 9.848, 14.83], [0.04, 6.549, 16.47], [9.596, 10.101, 10.924], [6.222, 0.074, 18.496], [6.799, 2.883, 15.342], [0.12, 8.324, 16.661]]}, "run_times": ["melt and quench of 2 cells with the learned potential PET-MAD, 64 runs (166 atoms): 2,075 to 5,449 s each on 4 vCPUs (AMD EPYC, Intel Xeon).", "r²SCAN relaxation, 128 runs (166 atoms): 101 to 726 s each on 16 vCPUs (AMD EPYC, Intel Xeon).", "HSE06 single point, 4 runs (166 atoms): 355 to 490 s each on 16 vCPUs (AMD EPYC)."]}